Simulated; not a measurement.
{"formula": "Co4Be3B", "space_group": "P4/mmm", "property": "plasma frequency and Fermi velocity", "method": {"name": "r²SCAN", "program": "The DFT code and BoltzTraP2 26.3.1", "known_error": "In our tests on 28 metals, its plasma frequencies missed the measured ones by 13% in the median and were mostly too high, most of all in the magnets Fe and FeSn, at 1.7 and 2.6 times the measured."}, "notes": ["BoltzTraP2 interpolated the bands from 300 irreducible k-points. The sums over the Fermi surface are at 300 K, without spin–orbit coupling. The plasma frequency is Drude's, unscreened. All electrons are taken to have one mean free path λ, which isn't calculated. Correlations that make electrons heavier are left out.", "These are the figures of the magnetic order that is given, and can change much with that order.", "The remaining notes are on the crystal's structure and ground state.", "r²SCAN puts the magnetic metals Cr, Fe and Co too low in energy beside many of their compounds, so one that has been made can seem unstable, most of all where that element is among its competing phases."], "caution": "The crystal's structure or ground state is in some doubt; see the notes after the results.", "structure": {"cell": {"a": 2.522, "c": 10.322}, "sites": [["Co", "2g", 0, 0, 0.1286], ["Co", "2g", 0, 0, 0.3864], ["Be", "1c", 0.5, 0.5, 0], ["Be", "2h", 0.5, 0.5, 0.2558], ["B", "1d", 0.5, 0.5, 0.5]], "relaxed_in": "r²SCAN", "starting_structure": "a calculated one from the Alexandria database"}, "values": {"plasma_frequency_eV": 5.81, "rms_fermi_velocity_1e5_m_per_s": 4.84, "resistivity_times_mean_free_path_1e-16_ohm_m2": 7.53, "lowest_plasma_frequency_eV": 3.65, "highest_plasma_frequency_eV": 6.63, "resistivity_times_mean_free_path_along_best_axis_1e-16_ohm_m2": 5.71, "resistivity_times_mean_free_path_along_worst_axis_1e-16_ohm_m2": 20.7}, "ground_state": {"method": "r²SCAN", "program": "dft", "energy_above_hull_meV_per_atom": 41, "magnetic_order": "antiferromagnetic", "kind_of_order_is_decided_in_this_method": false}, "notes_on_the_results": {"notes": ["The plasma frequency is 6.63 eV in the ab plane and 3.65 along c, with a root mean square of 5.81. On their own k-mesh, these sums have 0.45 states per eV and atom at the Fermi level.", "The resistivity times λ is 5.71 × 10⁻¹⁶ Ω m² in the ab plane and 20.7 along c, with a harmonic mean of 7.53.", "The remaining notes are on the crystal's structure and ground state.", "The magnetic order is undecided, since the lowest states are too close to rank with confidence. DFT often gives a metal weak moments that the real one lacks, so this one's may not be real."]}, "run_times": {"this_property": ["r²SCAN single point with band energies, 3 runs (8 atoms, 1,350 k-points, spin-polarised): from 14 s (bands at 112 k-points) to 24 s (bands at 300 k-points) on 16 vCPUs (Intel Xeon), summing to 56 s.", "BoltzTraP2, band interpolation and Boltzmann transport, 2 runs (8 atoms, 20 bands): 21 s (300 irreducible k-points) and 23 s (112 irreducible k-points) on 4 vCPUs (Intel Xeon).", "Together these used 18 vCPU-minutes."]}}